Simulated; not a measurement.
{"formula": "Ta4NbSn", "space_group": "C2/m", "property": "electric field gradients and quadrupole couplings", "method": {"name": "r²SCAN", "program": "dft", "known_error": "In our tests on 74 crystals, 83 quadrupole couplings of various elements lay typically 10% from the measured ones, and within 25% four times in five, though small ones can be far off."}, "notes": ["The gradients are for atoms at rest. Vzz is the tensor's principal value of largest size. A coupling is the size of eQVzz/h, for the isotope's tabulated quadrupole moment Q (Stone, IAEA, INDC(NDS)-0833, 2021). A site's number counts its element's sites in the structure's order.", "Spin–orbit coupling is left out, which can move the gradients at and beside Ta and Sn. In our tests it moved some heavy elements' by next to nothing, and Bi's in Bi₂Se₃ by over half."], "caution": "Some of these results are doubtful; see the notes after them.", "structure": {"cell": {"a": 10.482, "b": 3.552, "c": 6.285, "beta": 107.14}, "sites": [["Ta", "4i", 0.3282, 0, 0.6792], ["Ta", "4i", 0.3349, 0, 0.159], ["Nb", "2a", 0, 0, 0], ["Sn", "2c", 0, 0, 0.5]], "relaxed_in": "r²SCAN", "starting_structure": "a calculated one from the Alexandria database"}, "values": {"sites": {"Ta1": {"Vzz_1e21_V_per_m2": -18.3, "asymmetry": 0.48, "isotope": "181Ta", "quadrupole_coupling_size_MHz": 1406, "highest_NQR_line_MHz": 294}, "Ta2": {"Vzz_1e21_V_per_m2": -17.6, "asymmetry": 0.09, "isotope": "181Ta", "quadrupole_coupling_size_MHz": 1347, "highest_NQR_line_MHz": 288}, "Nb": {"Vzz_1e21_V_per_m2": 11.9, "asymmetry": 0.05, "Vzz_axis": "along c (towards a neighbouring Sn)", "isotope": "93Nb", "quadrupole_coupling_size_MHz": 92.0, "highest_NQR_line_MHz": 15.3}, "Sn": {"Vzz_1e21_V_per_m2": -3.39, "asymmetry": 0.41}}}, "ground_state": {"method": "r²SCAN", "program": "dft", "energy_above_hull_meV_per_atom": 93, "magnetic_order": "none"}, "notes_on_the_results": {"notes": ["By Löwdin's projections, Nb's d orbitals hold 4.45 electrons, and dxy + dx²−y² − (dxz + dyz)/2 − dz² is +0.11, with z along the axis of Vzz. These counts move charge from anions to cations, so they compare only between sites with like neighbours, and to about 0.03 electron. A positive imbalance makes Vzz more positive, but uneven p orbitals, which aren't counted, often outweigh it.", "At Ta1, Ta2 and Sn, a coarser mesh of k-points may change the gradient by up to a quarter, or by 0.04 × 10²¹ V/m² where it is small."]}, "run_times": {"this_property": ["r²SCAN single point with electric field gradients, 2 runs (6 atoms): 13 s (1,800 k-points) and 25 s (3,888 k-points) on 16 vCPUs (AMD EPYC).", "r²SCAN single point (6 atoms, 784 k-points): 18 s on 4 vCPUs (AMD EPYC).", "Together these used 11 vCPU-minutes."]}}